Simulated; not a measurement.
{"formula": "Sr2TaN3", "space_group": "C2/c", "property": "point defect", "of": {"defect": "Ta on Sr's site", "site": ["Sr", "8f", 0.2309, 0.116, 0.4234]}, "method": {"name": "r²SCAN supercell at one k-point, searched from several starting structures in PBEsol, relaxed in VASP, given its energies by single points in our DFT code, corrected for its size, and set against HSE06's band edges", "program": "VASP 6.6.1 for the supercells' structures, with our DFT code for their energies, our DFT code for the band edges and the permittivity, and pydefect 0.10.1 for the correction", "known_error": "This sort of defect wasn't checked systematically, but donors' levels deeper than 0.1 eV were 0.4 eV from measured ones on average, and anion vacancies' 0.6 eV; formation energies were 0.5 eV off for Schottky and Frenkel pairs, nearly all in halides, and a like calculation of neutral oxygen vacancies was 0.8 eV off. All those tests but the oxygen vacancies' had VASP's energies for the supercells, and not our DFT code's. The cells weren't relaxed again in our DFT code, which would usually change the energies only slightly."}, "notes": ["Where Ta has a partly filled d or f shell, its levels are less sure, since r²SCAN misplaces such a shell.", "Each charge's spin was chosen at a k-point that splits degenerate levels, and in PBEsol unless another came close there, so a higher one may be the true one. Only the nearest neighbours are listed, so longer bonds may be left out. HSE06 often makes so wide a gap too narrow, by a few tenths of an eV or, in the widest, by over 2 eV, so levels may lie further from one edge or both than is given, and one just inside the true gap may be missed. The edges' error also passes into the formation energies of charged states, and of those with a shallow or localised carrier.", "The remaining notes are on the crystal's structure and ground state.", "The gap in r²SCAN is typically 20 to 30% too narrow, by our tests."], "caution": "Some of these results are doubtful; see the notes after them.", "values": {"host_band_gap_eV": 3.51, "stable_charges": null, "transition_levels": [{"charges": "+3/+2", "above_valence_band_eV": null, "below_conduction_band_eV": null}], "formation_energy_with_fermi_level_at_valence_band_top_eV": {"+3": -4.45, "+2": null}, "formation_energy_with_fermi_level_in_mid_gap_eV": 0.81, "growth_for_these_energies": {"favours_the_defect": "most", "chemical_potentials_from_elements_at_0_K_eV": {"Ta": -0.39, "Sr": -0.38}, "in_equilibrium_with": ["solid TaN from the Materials Project"]}, "opposite_growth": {"chemical_potentials_from_elements_at_0_K_eV": {"Ta": -3.53, "Sr": -0.76}, "in_equilibrium_with": ["N₂ gas at 1000 K and 1 bar", "solid Sr₅TaN₅ (structure by analogy)"], "adds_to_formation_energy_eV": 2.77}}, "structure": {"cell": {"a": 6.014, "b": 11.276, "c": 12.593, "beta": 92.23}, "sites": [["Sr", "8f", 0.2309, 0.116, 0.4234], ["Sr", "8f", 0.2445, 0.2013, 0.8594], ["Ta", "8f", 0.2347, 0.4982, 0.3364], ["N", "4e", 0, 0.5822, 0.25], ["N", "4e", 0, 0.9999, 0.25], ["N", "8f", 0.1714, 0.3373, 0.3745], ["N", "8f", 0.2117, 0.0934, 0.0411]], "relaxed_in": "r²SCAN", "starting_structure": "a measured one from the Crystallography Open Database"}, "ground_state": {"method": "r²SCAN", "program": "our DFT code", "energy_above_hull_meV_per_atom": 0, "magnetic_order": "none"}, "notes_on_the_results": {"notes": ["Charges from +3 to −1 were calculated, in a supercell of 72 atoms whose images lie 10.6 Å apart. There, at one mean-value k-point, away from Γ, VASP relaxed 23 defect structures with PBEsol, and then, with r²SCAN, the best at each charge that the defect held. A relaxation stops, often at its first step in the second functional, once it is predicted to gain under 4 meV more in the first or 8 meV in the second, and that gain is counted. One that runs out of steps may have up to 50 meV left. The size correction (after Kumagai and Oba) uses a static permittivity of 12.4 to 15.8 by axis. Of two sites it is on the one that is lowest at a charge of +3, by 0.93 eV in PBEsol. Its other charges were started only there, and on another site its levels may differ.", "Aligned by the mean electrostatic potential, HSE06's valence-band top lies 0.46 eV below r²SCAN's, and its conduction-band bottom 0.17 eV above r²SCAN's, whose gap is 2.88 eV with the supercell's settings. These values leave out spin–orbit coupling, which hardly changes the ground state's gap. Unless it is said below, a deep level stays put while those edges move, so its depth changes by that edge's shift.", "The formation energies and levels are from single points in our DFT code with r²SCAN, at the same k-point, on the structures that VASP relaxed: the perfect cell's and the defect's at charges of +3, +2, +1, 0 and −1. The elements' energies are our DFT code's too, as the chemical potentials are. The structures, the spins, the orbitals that decide which states count, the trapped electron's binding and the relaxation that follows a capture are VASP's. So are r²SCAN's own gap and band edges above.", "The level (+3/+2) isn't settled: at a charge of +2, the search for a trapped electron found only one that has at most a quarter of its orbital on any one atom, and whose depth this method can't give. Such a carrier can still be a small polaron that one atom shares with its neighbours. By r²SCAN or r²SCAN+rVV10, with the self-interaction taken out, most that we examined had over two thirds of their orbital on seven atoms. Whatever that state's energy, the charges +3 and +1 cross 2.25 eV above the valence-band top and 1.26 eV below the conduction-band bottom.", "At a charge of +3, it has 4 N at 1.95 to 2.05 Å, where Sr had 6 N at 2.59 to 2.86 Å (of which 2 N are now 3.20 to 3.65 Å away), and lies 0.4 Å off the site, and one N atom has moved 1.2 Å towards the defect's site. At a charge of +1, it has 4 N at 1.96 to 1.99 Å, where Sr had 6 N at 2.59 to 2.86 Å (of which 2 N are now 3.24 to 3.43 Å away), and lies 0.4 Å off the site, and one N atom has moved 1.5 Å towards the defect's site. At a charge of 0, with one unpaired electron and 51% of the atoms' spin on two Ta, it has 4 N at 1.96 to 2.00 Å, where Sr had 6 N at 2.59 to 2.86 Å (of which 2 N are now 3.24 to 3.42 Å away), and lies 0.4 Å off the site, and one N atom has moved 1.5 Å towards the defect's site.", "The following capture's numbers are only for information, and aren't settled, since the energy of one of its two charges isn't. At a charge of 0 the defect can capture a hole from the valence-band top, which frees 2.83 eV. The atoms then move, by 3.9 amu^½ Å in mass-weighted distance, and give 0.59 eV to phonons, so the emission peaks at 2.23 eV. Of that relaxation, 0.16 eV is the correction for the cell's size, mostly for the ions' polarisation beyond it. The motion and its forces are only those within the cell. By the forces that set off that motion, the phonons' mean energy is 45 meV, and so the Huang–Rhys factor is 13. That makes the band 0.38 eV wide at half its height in the cold, and 0.46 eV at 300 K. The two states' parabolas cross 2.1 eV up, which is the classical barrier to capture without light. Any error in HSE06's gap passes into these energies.", "These further numbers aren't settled. A state at a charge of +2 isn't counted, since a carrier might trap itself more deeply. If it is counted, then by r²SCAN's own states, at +3, +2, +1, 0 and −1, (+3/+2) lies 1.39 eV below the conduction-band bottom, and (+2/+1) lies 1.13 eV below the conduction-band bottom. At a charge of +2 the search for a trapped electron found one that is bound by 1.51 eV, but only 21% of it lies on its leading atom. The distortion that traps the electron costs 0.69 eV, so that its light would peak at 1.32 eV.", "Whether a charge more negative than +2 is stable isn't known, since that turns on an energy that this method can't give.", "These numbers aren't settled, and are only for information. The charges that came out stable are +3, +1 and 0. With the Fermi level at the valence-band top, the formation energy came out at −1.19 eV or less at a charge of +2, 0.05 eV at +1, 2.88 eV at 0 and 6.47 eV at −1. A bound isn't a run's energy, but that of the next charge with a weakly bound carrier added. Counted from the valence-band top, the runs put the level (+3/+1) at 2.25 eV and the level (+1/0) at 2.83 eV.", "N₂ is taken as no richer than at 1000 K and 1 bar, and all else is at 0 K. With the Fermi level less than 1.48 eV above the valence-band top its energy is below zero, so it would form until it had pushed the Fermi level back.", "The remaining notes are on the crystal's structure and ground state.", "An estimate puts this formula's other structure higher. It rests on a stored DFT result in our DFT code's r²SCAN+rVV10, shifted by a fit to the scale of our DFT code's r²SCAN. Only the shift depends on a structure that a learned potential relaxed."]}, "run_times": {"this_property": ["Our DFT code, r²SCAN single point, 7 runs: from 11 s (72 atoms, 1 k-point) to 1.7 min (72 atoms, 1 k-point, charged cell) on 4 vCPUs, summing to 6.2 min.", "Our DFT code, HSE06 single point with band energies (24 atoms, 24 k-points, bands at 6 k-points): 3.8 min on 16 vCPUs (AMD EPYC).", "Our DFT code, r²SCAN single point with band energies (24 atoms, 50 k-points, bands at 4 k-points): 10 s on 16 vCPUs (AMD EPYC).", "Our DFT code, r²SCAN DFPT Γ-point phonons, permittivity and Born charges with their ground state (24 atoms, 40 k-points, further k-points of its own for the field's response): 67 s on 16 vCPUs (AMD EPYC).", "pydefect, finite-size charge corrections, 34 runs: 2 to 4 s each on 4 vCPUs, summing to 87 s.", "Its runs, timed or not, include those on the perfect crystal, and any on an element, but not those behind its hull of competing phases."]}}